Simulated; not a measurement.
{"formula": "BaPd2Si4", "space_group": "I4/mmm", "property": "optical response and colour of a metal", "method": {"name": "r²SCAN", "program": "dft", "known_error": "In our tests on 21 metals, its reflectance near 633 nm missed the measured one by 4 percentage points in the median, but by 19 to 28 in copper, TiN and AuAl₂, and in an earlier test by 38 in VN."}, "notes": ["The spectrum is that of independent particles, without local fields or spin–orbit coupling. The free electrons' damping isn't calculated, but taken as 0.1 eV. The transitions between bands are smeared by 0.1 eV, and their lifetimes, which would smooth peaks and dips, are left out.", "A reflectance is a flat surface's at normal incidence, and the colour is that of its mirror reflection in daylight. They and ε are means over polarisations. The film is free-standing and has that mean ε, and the sunlight is AM1.5G. The sphere is far smaller than the wavelength, and a value for a range is a mean over photon energy.", "The lowest plasmon is taken as the first energy at which ε₁ rises through zero with an ε₂ under 2, or under 5 if that zero is sharp. The strongest peak of energy loss can lie far higher. Over 8 eV ε₁ often grazes zero, so the plasmon can be many eV wide, and another zero could have counted. Its energy hasn't been tested against measurement."], "structure": {"cell": {"a": 7.001, "c": 6.084}, "sites": [["Ba", "2a", 0, 0, 0], ["Pd", "4d", 0, 0.5, 0.25], ["Si", "8j", 0.2602, 0.5, 0]], "relaxed_in": "r²SCAN", "starting_structure": "a calculated one from the Alexandria database"}, "values": {"unscreened_plasma_energy_of_free_electrons_eV": 4.08, "least_unscreened_plasma_energy_over_polarisations_eV": 3.58, "polarisation_of_plasmon_and_onset": "across c", "lowest_plasmon_eV": 12.6, "interband_onset_eV": null, "reflectance_percent": {"450 nm": 46, "550 nm": 61, "633 nm": 66, "650 nm": 66}, "permittivity_at_633_nm": {"ε1": -8.6, "ε2": 14}, "interband_ε2": {"0.5 eV": 80, "0.75 eV": 47, "1 eV": 33, "1.25 eV": 20, "1.5 eV": 23, "2 eV": 13, "3 eV": 7.1, "5 eV": 7.1}, "plasmonic_quality_−ε1/ε2_at_633_nm": 0.64, "colour_CIELAB": {"L*": 82, "a*": -1, "b*": 14, "C*": 14}, "sunlight_absorbed_by_an_opaque_piece_percent": 38, "daylight_through_a_10_nm_film_percent": 35, "width_of_hyperbolic_range_eV": 0.0, "absorption_of_a_small_sphere_in_water_um2_per_um3": {"400 to 700 nm": 26, "700 to 1350 nm": 5.1}, "mean_interband_ε2_from_800_to_2500_nm": 37}, "ground_state": {"method": "r²SCAN", "program": "dft", "energy_above_hull_meV_per_atom": 95, "magnetic_order": "none"}, "notes_on_the_results": {"notes": ["The free electrons' plasma energy is 4.08 eV (4.3 across c and 3.6 along c). The plasmon is given for light polarised across c, where the crystal conducts best. That polarisation's ε₁ first rises through zero at 3.54 eV, but with an ε₂ of 5.7 that is too damped to count as a plasmon. The lowest zero that is sharp, or has little loss, is the plasmon at 12.60 eV.", "For light polarised across c, the ε₂ of the transitions between bands is already over 1 at 0.3 eV, the lowest energy that is looked at, so no onset is given. A clear window, in which it stays under 1 just above the plasmon, is looked for only where the plasmon lies under 5 eV.", "At 633 nm, by axis, ε is −13 + 11i across c and 0.66 + 18i along c. Depending on the polarisation, it reflects 73% across c and 51% along c, a contrast of 22 points.", "The absorption of a small sphere of it in water has no strong, clear peak between 0.5 and 5 eV, but rises to 62 μm² per μm³ by 5 eV. The sphere's plasmon needs ε₁ near −3.5 and a small ε₂.", "From 1.12 eV to 2.06 eV, ε₁ is negative for one polarisation and positive for another, and that is the widest of several such stretches. But to count as hyperbolic it has to be larger in size than ε₂ in both, and no such range is 0.05 eV wide. Within that stretch it comes nearest at 1.32 eV, where ε is −16 + 23i across c and 8.7 + 17i along c."]}, "run_times": {"this_property": ["r²SCAN single point with independent-particle optics (7 atoms, 360 k-points, 91 bands, k·p interpolation between the k-points): 42 s on 4 vCPUs (AMD EPYC)."]}}